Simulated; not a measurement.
{"formula": "BiPdTeO6", "space_group": "P-31c", "property": "Raman spectrum", "method": {"name": "harmonic modes at Γ, from force constants by displacements in r²SCAN", "program": "The DFT code, with our own scripts for the modes and their symmetries", "known_error": "In our tests on 11 magnets with a gap, ten of them with a U, half of 62 measured Raman lines were met within 1.2%, and nine in ten within 3.8%."}, "notes": ["Only a few kinds of bond are examined in naming a mode's motion, so it may also stretch others.", "The magnetic order has less symmetry than the atoms, and the modes are averaged over its domains, so any splitting that it causes is left out.", "Scattering by magnons is left out.", "The vibrations are calculated without spin–orbit coupling, which can shift them with such heavy atoms.", "The remaining notes are on the crystal's structure and ground state.", "r²SCAN can choose the wrong magnetic order, or give one to a crystal that really has none."], "caution": "Some of these results are doubtful; see the notes after them.", "structure": {"cell": {"a": 5.308, "c": 9.894}, "sites": [["Bi", "2b", 0, 0, 0], ["Pd", "2c", "1/3", "2/3", 0.25], ["Te", "2d", "2/3", "1/3", 0.25], ["O", "12i", 0.0218, 0.3739, 0.6398]], "relaxed_in": "r²SCAN", "starting_structure": "a calculated one from the Alexandria database"}, "values": {"lines_allowed_by_symmetry": 11, "strongest_line_cm-1": null, "strongest_line_percent_of_area": null, "strongest_line_efficiency_1e-9_per_cm_per_sr": null, "total_efficiency_1e-9_per_cm_per_sr": null, "lines": [{"frequency_cm-1": 92, "symmetry": "Eg", "kinetic_energy_and_motion": "Te 38%, Pd 36%, O 26%"}, {"frequency_cm-1": 214, "symmetry": "Eg", "kinetic_energy_and_motion": "O 88%"}, {"frequency_cm-1": 275, "symmetry": "Eg", "kinetic_energy_and_motion": "O 91%"}, {"frequency_cm-1": 297, "symmetry": "Eg", "kinetic_energy_and_motion": "Te 44%, Pd 41%, O 15%"}, {"frequency_cm-1": 336, "symmetry": "A1g", "kinetic_energy_and_motion": "O 100%"}, {"frequency_cm-1": 408, "symmetry": "Eg", "kinetic_energy_and_motion": "O 98%"}, {"frequency_cm-1": 463, "symmetry": "Eg", "kinetic_energy_and_motion": "O 89%"}, {"frequency_cm-1": 518, "symmetry": "A1g", "kinetic_energy_and_motion": "O 100%"}, {"frequency_cm-1": 574, "symmetry": "Eg", "kinetic_energy_and_motion": "O 99%; stretches Te–O"}, {"frequency_cm-1": 637, "symmetry": "Eg", "kinetic_energy_and_motion": "O 94%; stretches Te–O"}, {"frequency_cm-1": 659, "symmetry": "A1g", "kinetic_energy_and_motion": "O 100%; stretches Te–O"}], "optical_modes_by_where_symmetry_allows_them": {"Raman": "3A1g + 8Eg", "infrared": "5A2u + 9Eu", "neither Raman nor infrared": "4A1u + 5A2g"}}, "ground_state": {"method": "r²SCAN", "program": "dft", "energy_above_hull_meV_per_atom": 7, "magnetic_order": "antiferromagnetic"}, "notes_on_the_results": {"notes": ["The lines' areas aren't calculated. The DFT code gives a magnet's only in a GGA, and in PBEsol without a U this one has no gap, or almost none.", "Its harmonic spectrum, by frozen waves, has a mode of 230i cm⁻¹ at Γ, so the crystal may distort at 0 K, and all of this is for the undistorted structure.", "The remaining notes are on the crystal's structure and ground state.", "A distortion to a lower symmetry strains the crystal by up to 1.9% and shifts atoms by up to 0.06 Å, which is averaged out in the structure that is given.", "Without a U, the gap in r²SCAN of a compound with moments on an open d shell can be several times too narrow."]}, "run_times": {"this_property": ["r²SCAN finite-difference Γ-point phonons with their ground state (18 atoms, 160 k-points, spin-polarised): 16 min on 16 vCPUs (AMD EPYC).", "PBEsol single point (18 atoms, 48 k-points, spin-polarised): 22 s on 4 vCPUs (Intel Xeon).", "Together these used 4.2 vCPU-hours."]}}